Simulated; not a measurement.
{"series": "The ions of WCl₂₋ₙ(OH)ₙ, in the gas", "what_changes": "the number of Cl ligands that OH replaces, n", "about": "These values are gathered from the members' own records, and the series may have further members that aren't given here. A pair of members is compared in the methods that have both. The methods disagree on it if two put it in opposite orders, each by more than any stated margin, and it's otherwise too close to tell if one is within that margin. Signs are counted likewise. A percentage is null where the mean size is within the margin. Agreement between methods doesn't show that they're right.", "quantities": [{"quantity": "the vertical ionisation energy, in eV", "methods_and_checks": ["Single points in PySCF, in a triple-zeta basis with diffuse functions (quadruple zeta for CCSD(T)), on ωB97X-D3(BJ) structures, with a shared spin–orbit shift and, unless the value is vertical, zero-point energy. A member may never have been made. The check that follows covers only the members that are marked as within it. On 24 measured vertical ionisation energies of transition metals' compounds (d⁰ and d¹⁰ halides and oxides, metallocenes and two carbonyls), ωB97M-V is off by a mean of 0.22 eV (2.3%), which passes the limit of 5% that was set beforehand, as do its trends."], "members": [{"member": "WCl2", "note": "The triplet of WCl2 lies too close to its quintet to be sure of its spin.", "ωB97M-V": 8.3, "PBE0-D3(BJ)": 8.29, "r²SCAN-D4": 8.16, "B2GP-PLYP-D3(BJ)": 8.17, "CCSD(T)": 8.21}, {"member": "WCl(OH)", "note": "The methods disagree on the spin of WCl(OH): the quintet is lower in PBE0-D3(BJ) and r²SCAN-D4, by up to 0.24 eV. The relaxed WCl(OH) is taken as the triplet in every method. The methods disagree on the spin of WCl(OH): the singlet is lower in r²SCAN-D4, by up to 0.13 eV. The relaxed WCl(OH) is taken as the triplet in every method.", "ωB97M-V": 7.79, "PBE0-D3(BJ)": 7.36, "r²SCAN-D4": 7.12, "B2GP-PLYP-D3(BJ)": 7.56, "CCSD(T)": 7.53}, {"member": "W(OH)2", "note": "The methods disagree on the spin of W(OH)2: the singlet is lower in r²SCAN-D4, by up to 0.12 eV. The relaxed W(OH)2 is taken as the triplet in every method.", "ωB97M-V": 7.26, "PBE0-D3(BJ)": 6.86, "r²SCAN-D4": 6.63, "B2GP-PLYP-D3(BJ)": 7.04, "CCSD(T)": 7.02}], "agreement": {"margin": 0.05, "all methods": {"on_each_member's_sign": {"agree": 3, "disagree": 0}, "on_each_pair's_order": {"agree": 3, "disagree": 0}}, "PBE0-D3(BJ) against ωB97M-V": {"on_each_member's_sign": {"agree": 3, "disagree": 0}, "on_each_pair's_order": {"agree": 3, "disagree": 0}, "mean_difference": -0.28, "mean_absolute_difference_as_percent_of_the_mean_size": 3.6, "mean_absolute_difference_in_changes_between_members_as_percent_of_their_mean_size": 40.4}, "r²SCAN-D4 against ωB97M-V": {"on_each_member's_sign": {"agree": 3, "disagree": 0}, "on_each_pair's_order": {"agree": 3, "disagree": 0}, "mean_difference": -0.48, "mean_absolute_difference_as_percent_of_the_mean_size": 6.2, "mean_absolute_difference_in_changes_between_members_as_percent_of_their_mean_size": 51.0}, "B2GP-PLYP-D3(BJ) against ωB97M-V": {"on_each_member's_sign": {"agree": 3, "disagree": 0}, "on_each_pair's_order": {"agree": 3, "disagree": 0}, "mean_difference": -0.193, "mean_absolute_difference_as_percent_of_the_mean_size": 2.5, "mean_absolute_difference_in_changes_between_members_as_percent_of_their_mean_size": 9.6}, "CCSD(T) against ωB97M-V": {"on_each_member's_sign": {"agree": 3, "disagree": 0}, "on_each_pair's_order": {"agree": 3, "disagree": 0}, "mean_difference": -0.197, "mean_absolute_difference_as_percent_of_the_mean_size": 2.5, "mean_absolute_difference_in_changes_between_members_as_percent_of_their_mean_size": 16.3}}}, {"quantity": "the adiabatic ionisation energy, in eV", "methods_and_checks": ["Single points in PySCF, in a triple-zeta basis with diffuse functions (quadruple zeta for CCSD(T)), on ωB97X-D3(BJ) structures, with a shared spin–orbit shift and, unless the value is vertical, zero-point energy. A member may never have been made. Each ion has the lowest form that any start reached. Other isomers weren't searched for, and may lie lower. The check that follows covers only the members that are marked as within it. On 23 measured adiabatic ionisation energies of transition metals' compounds (small oxides, carbonyls, Cp compounds and three monofluorides), ωB97M-V is off by a mean of 0.22 eV (2.9%), which passes the limit of 5% that was set beforehand, as do its trends."], "members": [{"member": "WCl2", "note": "The triplet of WCl2 lies too close to its quintet to be sure of its spin.", "ωB97M-V": 8.04, "PBE0-D3(BJ)": 8.02, "r²SCAN-D4": 7.92, "B2GP-PLYP-D3(BJ)": 7.91, "CCSD(T)": 7.98}, {"member": "WCl(OH)", "note": "The methods disagree on the spin of WCl(OH): the quintet is lower in PBE0-D3(BJ) and r²SCAN-D4, by up to 0.24 eV. The relaxed WCl(OH) is taken as the triplet in every method. The methods disagree on the spin of WCl(OH): the singlet is lower in r²SCAN-D4, by up to 0.13 eV. The relaxed WCl(OH) is taken as the triplet in every method.", "ωB97M-V": 7.72, "PBE0-D3(BJ)": 7.3, "r²SCAN-D4": 7.06, "B2GP-PLYP-D3(BJ)": 7.52, "CCSD(T)": 7.5}, {"member": "W(OH)2", "note": "The methods disagree on the spin of W(OH)2: the singlet is lower in r²SCAN-D4, by up to 0.12 eV. The relaxed W(OH)2 is taken as the triplet in every method.", "ωB97M-V": 7.22, "PBE0-D3(BJ)": 6.82, "r²SCAN-D4": 6.6, "B2GP-PLYP-D3(BJ)": 7.01, "CCSD(T)": 6.99}], "agreement": {"margin": 0.05, "all methods": {"on_each_member's_sign": {"agree": 3, "disagree": 0}, "on_each_pair's_order": {"agree": 3, "disagree": 0}}, "PBE0-D3(BJ) against ωB97M-V": {"on_each_member's_sign": {"agree": 3, "disagree": 0}, "on_each_pair's_order": {"agree": 3, "disagree": 0}, "mean_difference": -0.28, "mean_absolute_difference_as_percent_of_the_mean_size": 3.7, "mean_absolute_difference_in_changes_between_members_as_percent_of_their_mean_size": 48.8}, "r²SCAN-D4 against ωB97M-V": {"on_each_member's_sign": {"agree": 3, "disagree": 0}, "on_each_pair's_order": {"agree": 3, "disagree": 0}, "mean_difference": -0.467, "mean_absolute_difference_as_percent_of_the_mean_size": 6.1, "mean_absolute_difference_in_changes_between_members_as_percent_of_their_mean_size": 65.9}, "B2GP-PLYP-D3(BJ) against ωB97M-V": {"on_each_member's_sign": {"agree": 3, "disagree": 0}, "on_each_pair's_order": {"agree": 3, "disagree": 0}, "mean_difference": -0.18, "mean_absolute_difference_as_percent_of_the_mean_size": 2.3, "mean_absolute_difference_in_changes_between_members_as_percent_of_their_mean_size": 9.8}, "CCSD(T) against ωB97M-V": {"on_each_member's_sign": {"agree": 3, "disagree": 0}, "on_each_pair's_order": {"agree": 3, "disagree": 0}, "mean_difference": -0.17, "mean_absolute_difference_as_percent_of_the_mean_size": 2.2, "mean_absolute_difference_in_changes_between_members_as_percent_of_their_mean_size": 20.7}}}, {"quantity": "the adiabatic electron affinity, in eV", "methods_and_checks": ["Single points in PySCF, in a triple-zeta basis with diffuse functions (quadruple zeta for CCSD(T)), on ωB97X-D3(BJ) structures, with a shared spin–orbit shift and, unless the value is vertical, zero-point energy. A member may never have been made. Each ion has the lowest form that any start reached. Other isomers weren't searched for, and may lie lower. The check that follows covers only the members that are marked as within it. On 36 measured adiabatic electron affinities of transition metals' compounds (mostly oxides and carbonyls, with only two halides), ωB97M-V is off by a mean of 0.20 eV (9.8%), which passes the limit of 12% that was set beforehand, as do its trends."], "members": [{"member": "WCl2", "note": "The methods disagree on the spin of WCl2⁻: the sextet is lower in PBE0-D3(BJ) and r²SCAN-D4, by up to 0.41 eV. The relaxed WCl2⁻ is taken as the quartet in every method. The triplet of WCl2 lies too close to its quintet to be sure of its spin.", "ωB97M-V": 2.15, "PBE0-D3(BJ)": 1.78, "r²SCAN-D4": 1.65, "B2GP-PLYP-D3(BJ)": 2.03, "CCSD(T)": 2.07}, {"member": "WCl(OH)", "note": "The methods disagree on the spin of WCl(OH): the quintet is lower in PBE0-D3(BJ) and r²SCAN-D4, by up to 0.24 eV. The relaxed WCl(OH) is taken as the triplet in every method. The methods disagree on the spin of WCl(OH): the singlet is lower in r²SCAN-D4, by up to 0.13 eV. The relaxed WCl(OH) is taken as the triplet in every method.", "ωB97M-V": 1.13, "PBE0-D3(BJ)": 1.23, "r²SCAN-D4": 1.26, "B2GP-PLYP-D3(BJ)": 1.12, "CCSD(T)": 1.26}, {"member": "W(OH)2", "note": "The methods disagree on the spin of W(OH)2: the singlet is lower in r²SCAN-D4, by up to 0.12 eV. The relaxed W(OH)2 is taken as the triplet in every method.", "ωB97M-V": 0.36, "PBE0-D3(BJ)": 0.49, "r²SCAN-D4": 0.53, "B2GP-PLYP-D3(BJ)": 0.35, "CCSD(T)": 0.52}], "agreement": {"margin": 0.05, "all methods": {"on_each_member's_sign": {"agree": 3, "disagree": 0}, "on_each_pair's_order": {"agree": 3, "disagree": 0}}, "PBE0-D3(BJ) against ωB97M-V": {"on_each_member's_sign": {"agree": 3, "disagree": 0}, "on_each_pair's_order": {"agree": 3, "disagree": 0}, "mean_difference": -0.0467, "mean_absolute_difference_as_percent_of_the_mean_size": 16.5, "mean_absolute_difference_in_changes_between_members_as_percent_of_their_mean_size": 27.9}, "r²SCAN-D4 against ωB97M-V": {"on_each_member's_sign": {"agree": 3, "disagree": 0}, "on_each_pair's_order": {"agree": 3, "disagree": 0}, "mean_difference": -0.0667, "mean_absolute_difference_as_percent_of_the_mean_size": 22.0, "mean_absolute_difference_in_changes_between_members_as_percent_of_their_mean_size": 37.4}, "B2GP-PLYP-D3(BJ) against ωB97M-V": {"on_each_member's_sign": {"agree": 3, "disagree": 0}, "on_each_pair's_order": {"agree": 3, "disagree": 0}, "mean_difference": -0.0467, "mean_absolute_difference_as_percent_of_the_mean_size": 3.8, "mean_absolute_difference_in_changes_between_members_as_percent_of_their_mean_size": 6.1}, "CCSD(T) against ωB97M-V": {"on_each_member's_sign": {"agree": 3, "disagree": 0}, "on_each_pair's_order": {"agree": 3, "disagree": 0}, "mean_difference": 0.07, "mean_absolute_difference_as_percent_of_the_mean_size": 10.2, "mean_absolute_difference_in_changes_between_members_as_percent_of_their_mean_size": 13.4}}}, {"quantity": "the peak of the total cross section for ionisation by electrons, in Å²", "methods_and_checks": ["The binary-encounter-Bethe (BEB) model, on PySCF's Hartree–Fock orbitals with its threshold moved to DFT's ionisation energy, or on G₀W₀'s levels from ωB97X-D3(BJ). Both have core potentials beyond Ne. On 1 measured peak cross section of a transition metal's compound, BEB on Hartree–Fock's levels is off by 0.30 Å² (2.0%), but that is too few to judge."], "members": [{"member": "WCl2", "note": "The triplet of WCl2 lies too close to its quintet to be sure of its spin.", "BEB on Hartree–Fock's levels": 11.3, "BEB on G₀W₀'s levels": 13.0}, {"member": "WCl(OH)", "note": "The methods disagree on the spin of WCl(OH): the quintet is lower in PBE0-D3(BJ) and r²SCAN-D4, by up to 0.24 eV. The relaxed WCl(OH) is taken as the triplet in every method. The methods disagree on the spin of WCl(OH): the singlet is lower in r²SCAN-D4, by up to 0.13 eV. The relaxed WCl(OH) is taken as the triplet in every method.", "BEB on Hartree–Fock's levels": 9.88, "BEB on G₀W₀'s levels": 11.7}, {"member": "W(OH)2", "note": "The methods disagree on the spin of W(OH)2: the singlet is lower in r²SCAN-D4, by up to 0.12 eV. The relaxed W(OH)2 is taken as the triplet in every method.", "BEB on Hartree–Fock's levels": 8.87, "BEB on G₀W₀'s levels": 10.9}], "agreement": {"BEB on G₀W₀'s levels against BEB on Hartree–Fock's levels": {"on_each_member's_sign": {"agree": 3, "disagree": 0}, "on_each_pair's_order": {"agree": 3, "disagree": 0}, "mean_difference": 1.85, "mean_absolute_difference_as_percent_of_the_mean_size": 18.5, "mean_absolute_difference_in_changes_between_members_as_percent_of_their_mean_size": 13.6}}}, {"quantity": "the mean static electronic polarisability, in Å³", "methods_and_checks": ["ωB97M-V without its VV10 term, in PySCF, with all electrons in x2c-TZVPPall and diffuse functions. The polarisability is the electronic part alone, from the dipole in small static fields. The check that follows covers only the members that are marked as within it. On 16 measured polarisabilities (of hydrides, halides, three metallocenes and OsO4), ωB97M-V is off by a mean of 0.31 Å³ (3.6%), which passes the limit of 6% that was set beforehand, as do its trends."], "members": [{"member": "WCl2", "note": "The triplet of WCl2 lies too close to its quintet to be sure of its spin.", "ωB97M-V": 10.9}, {"member": "WCl(OH)", "note": "The methods disagree on the spin of WCl(OH): the quintet is lower in PBE0-D3(BJ) and r²SCAN-D4, by up to 0.24 eV. The relaxed WCl(OH) is taken as the triplet in every method. The methods disagree on the spin of WCl(OH): the singlet is lower in r²SCAN-D4, by up to 0.13 eV. The relaxed WCl(OH) is taken as the triplet in every method.", "ωB97M-V": 10.2}, {"member": "W(OH)2", "note": "The methods disagree on the spin of W(OH)2: the singlet is lower in r²SCAN-D4, by up to 0.12 eV. The relaxed W(OH)2 is taken as the triplet in every method.", "ωB97M-V": 9.4}]}]}